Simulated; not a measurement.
{"formula": "Y2Pd5Pt5", "space_group": "Pmmm", "property": "relaxed structure and formation energy", "method": {"name": "r²SCAN", "program": "dft", "known_error": "On alloys and other crystals with few anions or none in our tests, it missed measured formation enthalpies by 0.05 eV per atom and volumes by 1.5% on average. Its competing phases and elements may have used any of our builds. Put on one zero, their energies agreed within 0.13 meV per atom in nine of ten, but about one magnetic run in fifty ended in another state."}, "notes": ["A learned potential took the relaxation's first steps, and DFT finished it. No distortion of lower symmetry was looked for, except any that an order of spins or orbitals brings, so the crystal may be unstable against one.", "The values with spin–orbit coupling rest on a further run, with no atom moved. All the others leave it out.", "The hull is built from a list of measured and predicted phases of these elements, in the same method. Most of those were relaxed by a learned potential and then loosely by DFT, which in a few left the potential's cell as it was.", "In our tests the cohesive energies of 22 transition metals missed by 0.4 eV per atom on average, and a compound carries its elements' errors in proportion.", "The states at the Fermi level are averaged over about 0.1 eV.", "A label such as Y1 counts that element's sites, in the structure's order.", "The formation energy is relative to hcp Y (ferromagnetic in r²SCAN, unlike the real metal; the moments lower that metal by about 40 meV per Y atom), fcc Pd (ferromagnetic in r²SCAN, unlike the real metal; the moments lower that metal by about 10 meV per Pd atom) and fcc Pt.", "Our list of phases has no other structure of this formula, so none was compared."], "structure": {"cell": {"a": 4.459, "b": 5.274, "c": 9.108}, "sites": [["Y", "1a", 0, 0, 0], ["Y", "1g", 0, 0.5, 0.5], ["Pd", "1d", 0.5, 0, 0.5], ["Pd", "2q", 0, 0, 0.3316], ["Pd", "2r", 0, 0.5, 0.1667], ["Pt", "1f", 0.5, 0.5, 0], ["Pt", "4v", 0.5, 0.2491, 0.2496]], "relaxed_in": "r²SCAN", "before_relaxation": {"source": "a calculated one from the Alexandria database", "space_group": "Pmmm", "cell": {"a": 4.5, "b": 5.325, "c": 9.17}, "sites": [["Y", "1a", 0, 0, 0], ["Y", "1g", 0, 0.5, 0.5], ["Pd", "1d", 0.5, 0, 0.5], ["Pd", "2q", 0, 0, 0.3319], ["Pd", "2r", 0, 0.5, 0.1669], ["Pt", "1f", 0.5, 0.5, 0], ["Pt", "4v", 0.5, 0.249, 0.2493]]}}, "values": {"formation_energy_eV_per_atom": -0.656, "energy_above_hull_meV_per_atom": 40, "cohesive_energy_eV_per_atom": 5.42, "band_gap_eV": 0.0, "states_at_fermi_level_per_eV_per_atom": 0.77, "unenhanced_sommerfeld_coefficient_mJ_per_K2_per_mol_of_atoms": 1.82, "density_g_per_cm3": 13.07, "volume_Å3_per_atom": 17.85, "magnetic_order": "none", "formation_energy_with_spin_orbit_eV_per_atom": -0.648, "band_gap_with_spin_orbit_eV": 0.0, "states_at_fermi_level_with_spin_orbit_per_eV_per_atom": 0.76, "dimensions_of_bonding": 3, "is_polar": false, "nearest_neighbours_Å": {"Pd–Pt": 2.63, "Pt–Pt": 2.63, "Y–Pd": 3.02}, "neighbours": {"Y1": "6 Pd (2 at 3.02 and 4 at 3.04 Å) and 12 Pt (8 at 3.44 and 4 at 3.45 Å)", "Y2": "10 Pd (2 at 3.04, 4 at 3.05 and 4 at 3.45 Å) and 8 Pt at 3.45 Å", "Pd1": "4 Pt at 2.63 Å, 4 Pd at 2.71 Å and 4 Y at 3.45 Å [distorted icosahedron]", "Pd2": "4 Pt at 2.69 Å, 5 Pd (2 at 2.71, 2 at 3.03 and 1 at 3.07 Å) and 3 Y (1 at 3.02 and 2 at 3.05 Å)", "Pd3": "6 Pt at 2.70 Å, 3 Pd (2 at 3.03 and 1 at 3.04 Å) and 3 Y at 3.04 Å", "Pt1": "4 Pt at 2.63 Å, 4 Pd at 2.70 Å and 4 Y at 3.45 Å [distorted icosahedron]", "Pt2": "3 Pt (2 at 2.63 and 1 at 2.65 Å), 5 Pd (1 at 2.63, 2 at 2.69 and 2 at 2.70 Å) and 4 Y (2 at 3.44 and 2 at 3.45 Å) [distorted icosahedron]"}, "lowest_mixture_of_other_formulas": [{"formula": "YPdPt4", "space_group": "F-43m", "share_of_atoms": 0.571, "formation_energy_eV_per_atom": -0.756, "structure_is_from": "OQMD"}, {"formula": "YPd7", "space_group": "Fm-3m", "share_of_atoms": 0.286, "formation_energy_eV_per_atom": -0.448, "structure_is_by_analogy": true}, {"formula": "YPd2Pt", "space_group": "P4/mmm", "share_of_atoms": 0.143, "formation_energy_eV_per_atom": -0.953, "structure_is_by_analogy": true}], "energy_above_that_mixture_meV_per_atom": 40}, "notes_on_the_results": {"notes": ["No lower state came from starting with parallel or opposed spins."]}, "run_times": {"relaxation_and_ground_state": ["The learned potential PET-MAD, first guess at the structure, which DFT may not use (12 atoms): 10 s on 4 vCPUs (AMD EPYC).", "r²SCAN single point, 9 runs (12 atoms): from 21 s (150 k-points, light settings) to 74 s (144 k-points, spin-polarised, light settings) on 4 vCPUs (Intel Xeon), summing to 6.0 min.", "r²SCAN single point, 4 runs: from 18 s (12 atoms, 432 k-points) to 32 s (24 atoms, 80 k-points, spin-polarised, light settings) on 16 vCPUs (Intel Xeon), summing to 99 s.", "r²SCAN relaxation (12 atoms, 180 k-points, 4 steps): 11 s on 16 vCPUs (Intel Xeon).", "r²SCAN single point with band energies (12 atoms, 216 k-points, bands at 210 k-points): 25 s on 16 vCPUs (Intel Xeon).", "r²SCAN single point with density of states (12 atoms, 108 k-points, 864-point k-mesh for the density of states): 16 s on 16 vCPUs (Intel Xeon).", "r²SCAN+SOC single point with density of states (12 atoms, 108 k-points, 864-point k-mesh for the density of states): 72 s on 16 vCPUs (Intel Xeon).", "Together these used 84 vCPU-minutes."]}}